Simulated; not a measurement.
{"fragment": "HCHO", "formula": "CH2O", "covered_by": "(Cp)*, 3 in the cell, or 1.9 a nm²", "abbreviations": {"Cp": "cyclopentadienyl, C5H5"}, "face": "Ir(111)", "about": "Part of a network of reactions for the thermal atomic layer deposition of Ir on itself. The slab was cut from the crystal at rev-vdW-DF2's lattice (a = 3.859 Å), and is 11.1 Å thick, with its lowest 67% of atoms held. In rev-vdW-DF2's tests of this slab with Cl, CO and an adatom, a finer k-mesh than the energies' moved an energy of adsorption by up to 0.02 eV (1.0%), a wider cell (where the site was the same) by 0.05 eV (2.3%), and more held layers by 0.06 eV (2.9%), where the percentages are of those energies' mean size.", "method": "Plane-wave PAW DFT in our DFT code. rev-vdW-DF2 made the structures and vibrations, from starts that learned potentials proposed, and r²SCAN+rVV10, optB88-vdW and RPBE are single points on those structures. optB88-vdW is close kin to rev-vdW-DF2, so their agreement shows little. RPBE has no dispersion, so it binds large fragments too weakly, to the slab and to each other. A star marks what is adsorbed. Energies are electronic, with no zero-point energy unless they say so. PET-MAD ran with D3 dispersion. The slab is Ir150, with its lowest 100 atoms held, in a cell of 1.61 nm² by 27.5 Å, with a dipole correction. Its k-mesh is 2×2 shifted for structures and 3×3 shifted for energies, which are extrapolated from a Gaussian smearing of 0.2 eV. Each energy had a search for lower electronic states. rev-vdW-DF2's also tested for a magnet, and the other methods have spin only where it found one. In a bond or a structure the slab's atoms are marked (s) and the layer's (l), and z is from the slab's highest atom under the layer alone. Atoms count as bonded within 1.22 times the sum of their covalent radii plus 0.1 Å, and hollows of different stacking aren't told apart. Wavenumbers are with the slab held still, so by the reduced mass the stretch of a bond to one of its atoms is too low, by up to about half where that atom is much the lighter. The layer is held still too, so the stretch of a heavy atom's bond to one of its light atoms can be several times too low. The layer's copies are spectators, and whatever the equation names is added to them. Every structure has that same count, which stay whole on the slab but are arranged anew, and its energy is taken against the layer alone, as its own search arranged it, which needn't be the lowest way. What is added can squeeze the spectators into the rest of a small cell, which can cost more than on a wide face at this coverage. Only a metal atom that is added, bare or in a complex, may bond to spectators, and not if one of its ligands is their like. Any other bond to one counts as another species, and so as another step. Whether such a layer would form, or last at a process's temperature, isn't tested here.", "the_layer_alone_in_rev-vdW-DF2": {"copies_by_their_bonds": {"C to 1 Ir (×5)": 3}}, "known_errors": ["Against 9 binding energies of H, O and small molecules on Ru, Rh and Ir, derived from measurements, the mean absolute error was 0.33 eV (29% of the mean size) in rev-vdW-DF2, 0.49 (43%) in r²SCAN+rVV10, 0.33 (29%) in optB88-vdW and 0.29 (25%) in RPBE. In rev-vdW-DF2, all of them were too strong. RPBE's error is mostly that of NH₃ and two alkanes, which it binds too weakly or not at all. In rev-vdW-DF2, 7 differences between them of over 0.2 eV (0.61 on average) were 25% off, and 100% had the right sign. So rev-vdW-DF2 missed our pass mark (0.2 eV and 25%, with differences under 50% off and 85% right in sign). Trends between faces are barely tested. No measured case had a halogen, a precursor or a large ligand, or was on Mo or a compound.", "That check is of clean faces. Among spectators only two values were checked, water's binding among O on Ru and CO's barrier to burning among O on Rh (with 0.44 of a layer, against the measured 0.5), and the mean absolute error was 0.18 eV (20% of the mean size) in rev-vdW-DF2, 0.33 (37%) in r²SCAN+rVV10, 0.18 (21%) in optB88-vdW and 0.27 (30%) in RPBE. These are too few for a pass.", "A lower arrangement may exist. A fragment that is no step's reactant has seldom had such a start.", "Of 161 random states and tops on covered faces, a search twice as long from another seed found one lower by over 0.1 eV for 29 (18%), by 1.12 eV at most, and only a higher one for 25. It found one for 1 of the 2 that had none.", "In 14 random cases with no spin in the narrower cells, VASP's r²SCAN+rVV10 gave the saddles' heights over their two ends within 0.008 eV of this program's on average (1.0% of their mean size), and 0.04 eV at worst."], "search": "The learned potential PET-MAD relaxed 73 starts, and then 32 changes to the lowest. Some were set aside, as it broke up (1 start). Another learned potential relaxed the lowest again. DFT relaxed 4 of the proposed structures.", "reaction": "HCHO(g) → HCHO*", "its_energy_eV": {"covered": {"rev-vdW-DF2": -1.03, "r²SCAN+rVV10": -1.28, "optB88-vdW": -1.02, "RPBE": -0.12, "range": "1.16 eV, 134% of their mean size (0.26 eV without RPBE)", "signs": "agree"}, "clean": {"rev-vdW-DF2": -1.08, "r²SCAN+rVV10": -1.33, "optB88-vdW": -1.03, "RPBE": -0.27}}, "rise_from_the_clean_face_eV": {"rev-vdW-DF2": 0.04, "r²SCAN+rVV10": 0.05, "optB88-vdW": 0.02, "RPBE": 0.15, "range": "0.13 eV, of values near zero (0.03 eV without RPBE)", "signs": "too near zero to tell"}, "in_rev-vdW-DF2": {"bonded": "C to 1 Ir; O to 2 Ir", "bonded_on_the_clean_face": "C to 1 Ir; O to 2 Ir", "bonds_to_the_slab_Å": {"C1–Ir(s)": [2.09], "O4–Ir(s)": [2.2, 2.21]}, "own_bonds_Å": {"C1–H2": 1.1, "C1–H3": 1.1, "C1–O4": 1.42}, "bader_charge_e": -0.52, "bader_charges_e": {"C1": 0.35, "H2": 0.02, "H3": 0.02, "O4": -0.91}, "work_function_eV": {"the_layer_alone": 4.04, "with_it": 4.04}, "wavenumbers_cm-1": "145 234 275 380 555 735 883 1119 1131 1399 2898 2970", "to_the_nearest_spectators_Å": ["O4–H(l) 3.71", "O4–H(l) 3.72", "H3–H(l) 3.83"], "structure_Å": "C1 0.00 0.00 1.84; H2 0.91 -0.29 2.39; H3 -0.92 -0.28 2.38; O4 0.01 1.40 1.58; Ir(s) 0.00 -0.79 -0.10; Ir(s) -1.33 1.63 -0.16; Ir(s) 1.34 1.63 -0.15; H(l) 3.38 2.71 2.40; H(l) -3.37 2.71 2.40; H(l) -4.68 0.46 2.42"}, "notes": ["Some of the clean face's values are from a cell of another width."], "doubts": ["Some of these results are doubtful; see the notes after them."], "notes_on_the_results": {"doubts": ["In rev-vdW-DF2 1 of 3 starts of HCHO* on the clean face didn't stay as they were. The lowest of those became HCO* + H*, 0.55 eV below the given state, which may be short-lived."]}, "run_times": ["a search for a fragment's layers with the learned potential PET-MAD (230 atoms): 4,885 s on 16 vCPUs (AMD EPYC).", "anneals by molecular dynamics, and relaxations with a learned potential, and not DFT (180 atoms): 146 s on one shared H100.", "relaxations with a learned potential, and not DFT, 2 runs (180 to 184 atoms): 1 to 2 s each on one shared H100.", "rev-vdW-DF2 relaxation of a slab in our DFT code, 8 runs (180 to 184 atoms): 257 to 644 s each on 16 vCPUs (AMD EPYC, Intel Xeon).", "a run of our DFT code that needed more memory, 4 runs (180 to 184 atoms): 243 to 474 s each on 16 vCPUs (AMD EPYC, Intel Xeon).", "rev-vdW-DF2 single point on a slab in our DFT code, with a search for lower electronic states, 4 runs (180 to 184 atoms): 747 to 957 s each on 32 vCPUs (AMD EPYC, Intel Xeon).", "a search for a fragment's poses with the learned potential PET-MAD (154 atoms): 419 s on 16 vCPUs (AMD EPYC).", "a search for a fragment's poses among spectators with the learned potential PET-MAD (184 atoms): 558 s on 16 vCPUs (AMD EPYC).", "r²SCAN+rVV10 single point on a slab in our DFT code, with a search for lower electronic states, 2 runs (180 to 184 atoms): 767 to 1,218 s each on 16 vCPUs (AMD EPYC, Intel Xeon).", "optB88-vdW single point on a slab in our DFT code, with a search for lower electronic states, 2 runs (180 to 184 atoms): 395 to 444 s each on 16 vCPUs (Intel Xeon).", "RPBE single point on a slab in our DFT code, with a search for lower electronic states, 2 runs (180 to 184 atoms): 319 to 559 s each on 16 vCPUs (Intel Xeon).", "rev-vdW-DF2 single point on a slab in our DFT code, with a search for lower electronic states (180 atoms): 213 s on 16 vCPUs (Intel Xeon).", "rev-vdW-DF2 force constants of an adsorbate by finite differences in our DFT code (184 atoms): 1,686 s on 16 vCPUs (Intel Xeon)."]}